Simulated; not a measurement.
{"formula": "TiCrSi2", "space_group": "Pbam", "property": "plasma frequency and Fermi velocity", "method": {"name": "r²SCAN", "program": "The DFT code and BoltzTraP2 26.3.1", "known_error": "In our tests on 28 metals, its plasma frequencies missed the measured ones by 13% in the median and were mostly too high, most of all in the magnets Fe and FeSn, at 1.7 and 2.6 times the measured."}, "notes": ["BoltzTraP2 interpolated the bands from 1024 irreducible k-points. The sums over the Fermi surface are at 300 K, without spin–orbit coupling. The plasma frequency is Drude's, unscreened. All electrons are taken to have one mean free path λ, which isn't calculated. Correlations that make electrons heavier are left out.", "The remaining notes are on the crystal's structure and ground state.", "r²SCAN puts the magnetic metals Cr, Fe and Co too low in energy beside many of their compounds, so one that has been made can seem unstable, most of all where that element is among its competing phases."], "values": {"plasma_frequency_eV": 1.74, "rms_fermi_velocity_1e5_m_per_s": 1.65, "resistivity_times_mean_free_path_1e-16_ohm_m2": 29.6, "lowest_plasma_frequency_eV": 1.64, "highest_plasma_frequency_eV": 1.79, "resistivity_times_mean_free_path_along_best_axis_1e-16_ohm_m2": 28.1, "resistivity_times_mean_free_path_along_worst_axis_1e-16_ohm_m2": 33.1}, "structure": {"cell": {"a": 8.686, "b": 9.35, "c": 7.872}, "sites": [["Ti", "4g", 0.1686, 0.18, 0], ["Ti", "8i", 0.1694, 0.4533, 0.2405], ["Cr", "4e", 0, 0, 0.2432], ["Cr", "8i", 0.0795, 0.7523, 0.2469], ["Si", "4g", 0.04, 0.621, 0], ["Si", "4g", 0.1308, 0.898, 0], ["Si", "4h", 0.0376, 0.6261, 0.5], ["Si", "4h", 0.123, 0.9072, 0.5], ["Si", "8i", 0.1739, 0.1825, 0.3483]], "relaxed_in": "r²SCAN", "starting_structure": "a calculated one from the Alexandria database"}, "ground_state": {"method": "r²SCAN", "program": "dft", "energy_above_hull_meV_per_atom": 50, "magnetic_order": "none"}, "notes_on_the_results": {"notes": ["The plasma frequency is 1.79 eV along c, 1.77 along a and 1.64 along b, with a root mean square of 1.74. On their own k-mesh, these sums have 0.56 states per eV and atom at the Fermi level.", "The resistivity times λ is 28.1 × 10⁻¹⁶ Ω m² along a, 28.1 along c and 33.1 along b, with a harmonic mean of 29.6."]}, "run_times": {"this_property": ["r²SCAN single point with band energies, 10 runs (48 atoms, 72 k-points): from 30 s (bands at 30 k-points) to 4.5 min (bands at 512 k-points) on 16 vCPUs, summing to 23 min.", "BoltzTraP2, band interpolation and Boltzmann transport, 5 runs (48 atoms): from 3 s (15 bands, 30 irreducible k-points) to 11 s (17 bands, 1,024 irreducible k-points) on 4 vCPUs (AMD EPYC), summing to 28 s.", "Together these used 6.1 vCPU-hours."]}}